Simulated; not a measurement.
{"formula": "EuZnGeS4", "space_group": "Fddd", "property": "relaxed structure and ground state", "method": {"name": "HSEsol", "program": "our DFT code", "in_general": "The crystal is relaxed with density functional theory in our DFT code, a plane-wave PAW code, using HSEsol, a hybrid of PBEsol with a quarter of exact exchange at short range, with spin. DFT starts from a learned potential's guess (PET-MAD or PET-OMat) where that lies near the starting structure, and from the starting structure too where the guess goes far. A few collinear magnetic orders are tried wherever a moment survives, and the relaxation keeps the starting symmetry unless such an order lowers it. All this is at 0 K, for perfectly ordered crystals, without zero-point energy, spin–orbit coupling, a Hubbard U or long-range dispersion forces. Here r²SCAN relaxes each crystal first and searches its magnetic orders. HSEsol then relaxes it again on a coarser k-mesh, and its energy is corrected to the usual mesh by the change that r²SCAN shows between the two. In HSE06, where we tested it, that leaves an error of about 2 meV per atom in an insulator, and up to 20 in a metal. Where both functionals give a crystal no moments and a gap of over 0.15 eV, and r²SCAN shows that the coarser mesh displaces its structure, that is corrected in the same way.", "caveats": ["With divalent europium a hybrid's gap can depend on the code. In HSE06, on the same structures of 18 such crystals, VASP's gap was 6 to about 75% narrower than that of our DFT code, with a median of 13%. The difference was mostly about 0.2 eV, so it matters most in narrow gaps. Our DFT code is probably nearer to HSE06's own result, since its all-electron and PAW gaps agreed within 3% in three such crystals, though no independent code has confirmed that.", "HSEsol keeps HSE06's screening length, which HSE06's authors chose partly by its agreement with 13 solids' measured band gaps, and this crystal may have been among them.", "Its measured Zn–S and Ge–S bonds are about equally long, so Zn and Ge are probably mixed in the real crystal. Here they are ordered."]}, "notes": ["Eu's 4f electrons are in the valence. Functionals often place such levels poorly, and we haven't tested HSEsol on them."], "caution": "Some of these results are doubtful; see the notes after them.", "structure": {"origin_choice": 2, "cell": {"a": 12.086, "b": 20.43, "c": 20.372}, "sites": [["Eu", "8a", 0.125, 0.125, 0.125], ["Eu", "8b", 0.125, 0.125, 0.625], ["Eu", "16g", 0.125, 0.125, 0.3688], ["Zn", "32h", 0.0881, 0.2948, 0.2461], ["Ge", "32h", 0.1304, 0.2598, 0.7531], ["S", "32h", 0.0103, -0.001, 0.9112], ["S", "32h", 0.0047, 0.2509, 0.6696], ["S", "32h", 0.0127, 0.3441, 0.4993], ["S", "32h", 0.0189, 0.0789, 0.7515]], "relaxed_in": "HSEsol", "starting_structure": "a measured one from the Crystallography Open Database", "before_relaxation": {"space_group": "Fddd", "origin_choice": 2, "cell": {"a": 12.234, "b": 20.398, "c": 20.682}, "sites": [["Eu", "8a", 0.125, 0.125, 0.125], ["Eu", "8b", 0.125, 0.125, 0.625], ["Eu", "16g", 0.125, 0.125, 0.3732], ["Zn", "32h", 0.0862, 0.3041, 0.2498], ["Ge", "32h", 0.1241, 0.2625, 0.7505], ["S", "32h", 0.0007, 0, 0.9167], ["S", "32h", 0.0013, 0.2503, 0.667], ["S", "32h", 0.0044, 0.345, 0.4991], ["S", "32h", 0.0149, 0.0794, 0.7512]]}}, "values": {"volume_Å3_per_atom": 22.46, "density_g_per_cm3": 4.42, "formation_energy_eV_per_atom": -1.102, "band_gap_eV": 0.93, "least_direct_gap_eV": 1.0, "magnetic_order": "ferrimagnetic", "net_spin_moment_μB_per_formula_unit": 3.5, "largest_atomic_spin_moment_μB": 6.92}, "measured": ["Measured at 296 K: a = 12.234 Å, b = 20.398 Å and c = 20.682 Å (Chi et al., RSC Advances, 2017; COD 7227463). The relaxed volume is 2.5% smaller. In the measured cell, the relaxed fractional coordinates put every atom within 0.21 Å of its measured place."], "notes_on_the_results": {"notes": ["Relaxed EuZnGeS₄: space group Fddd, 56 atoms in the primitive cell, 22.46 Å³ per atom, 4.42 g/cm³", "Neighbours: Eu1 has 8 S (4 at 3.09 and 4 at 3.10 Å). Eu2 and Eu3 have 8 S at 2.99 to 3.16 Å. Zn has 4 S (2 at 2.29, 1 at 2.30 and 1 at 2.45 Å) [ZnS₄, with angles of 94 to 129°]. Ge has 4 S at 2.15 to 2.29 Å [GeS₄ tetrahedron, angles 92 to 121°]. S1 has 2 Zn at 2.29 and 2.30 Å (76° apart) and 2 Eu at 2.99 and 3.10 Å. S2 has 2 Ge at 2.28 and 2.29 Å (88° apart) and 2 Eu at 3.09 and 3.16 Å. S3 and S4 have 1 Ge at 2.15 to 2.18 Å, 1 Zn at 2.29 to 2.45 Å (Ge–S–Zn 106 to 121°) and 2 Eu at 3.02 to 3.09 Å. The shortest Zn–Zn distance is 2.81 Å, Ge–Ge 3.18 Å, Zn–Ge 3.58 Å, Eu–Ge 3.79 Å and Eu–Zn 3.85 Å.", "DFT ends in this structure both from the starting structure and from a learned potential's guess. Those two relaxations were in r²SCAN, from whose result HSEsol went on.", "Formation energy: −1.102 eV per atom, from distorted bcc Eu (space group Cmme, antiferromagnetic in the lowest state that our search found in HSEsol), hcp Zn (space group P6_3/mmc), Ge (space group Fd-3m) and orthorhombic S₈ (space group Fddd).", "Magnetism: undecided, since a doubled cell would be over our limit of 80 atoms, and so no order that alternates from cell to cell was tried. The results here are for the lowest order that was found without doubling the cell, which is ferrimagnetic, with a net moment of 3.50 μB per formula unit (μ₀M = 0.259 T). There too, the lowest states are too close to rank with confidence. That doubt is from r²SCAN's search. Spins are opposed in all of the Eu1–Eu3 pairs at 4.97 Å and in none of the Eu2–Eu3 pairs at 5.22 Å. The pairs that S bridges at over 140° are Eu–S–Eu at 5.94 Å (144 to 154°), half opposed. The moments within atomic spheres, whose radii are about 0.4 of each atom's shortest bond and so grow with it, are Eu1 −6.92, Eu2 6.90, Eu3 6.90 μB. r²SCAN searched the magnetic orders from 37 collinear starts, and its best with opposed spins was then relaxed in HSEsol, as were parallel spins. In HSEsol it lies 0.7 meV per Eu below them, which is too little to rank them. The order that can't be ranked against this one has a net moment. In r²SCAN itself, the best order with opposed spins lies 1.3 meV per Eu below parallel spins.", "HSEsol began from r²SCAN's result, and ran on a coarser k-mesh. r²SCAN makes this crystal a metal, unlike HSEsol, so it can't correct the energy for that mesh, which may leave it off by a few meV per atom.", "r²SCAN had relaxed the crystal to 22.83 Å³ per atom.", "The first relaxation, in r²SCAN, ended with no gap, so HSEsol was also started from the starting structure. That start ended within 4 meV per atom of the first, which is too near to rank them on these k-meshes. The first one's result is given.", "Band gap (HSEsol): 0.93 eV, from the top of the valence bands at Γ in the minority spin to the bottom of the conduction bands at Γ in the other. The least direct gap within one spin is 1.00 eV, at Γ. On this structure r²SCAN has no gap."]}, "run_times": {"this_calculation": ["The learned potential PET-OMat, first guess at the structure, which DFT may not use (56 atoms): 8 s on 4 vCPUs (Intel Xeon).", "Our DFT code, r²SCAN single point, 84 runs (56 atoms, spin-polarised): from 22 s (4 k-points) to 6.0 min (72 k-points) on 16 vCPUs, summing to 1.9 h.", "Our DFT code, r²SCAN relaxation, 2 runs (56 atoms, spin-polarised): 2.2 min (32 k-points, 6 steps) and 3.7 min (16 k-points, 5 steps) on 16 vCPUs.", "Our DFT code, r²SCAN single point, with its SCF unconverged, 4 runs (56 atoms, 3×3×3 k-mesh, spin-polarised, light settings): 9.5 to 28 min each on 16 vCPUs, summing to 63 min.", "Our DFT code, r²SCAN single point, 5 runs (56 atoms, 3×3×3 k-mesh, spin-polarised, light settings): 17 min to 2.3 h each on 32 vCPUs (AMD EPYC), summing to 3.9 h.", "Our DFT code, r²SCAN single point (56 atoms, 3×3×3 k-mesh, spin-polarised, light settings): 25 min on 16 vCPUs (AMD EPYC).", "Our DFT code, r²SCAN+U single point, 88 runs (56 atoms, spin-polarised): from 13 s (4 k-points, light settings) to 4.3 min (3×3×3 k-mesh, light settings) on 16 vCPUs, summing to 81 min.", "Our DFT code, r²SCAN+U search for the lowest filling of the orbitals, 4 runs (56 atoms, 3 k-points, spin-polarised, light settings): 73 s to 3.5 min each on 4 vCPUs, summing to 9.7 min.", "Our DFT code, HSEsol single point, 9 runs (56 atoms, 4 k-points, spin-polarised): 11 to 22 min each on 32 vCPUs, summing to 2.5 h.", "Our DFT code, PBEsol+U single point, 7 runs (56 atoms, 3 k-points, spin-polarised): 23 to 93 s each on 4 vCPUs, summing to 5.8 min.", "Our DFT code, HSEsol relaxation, 4 runs (56 atoms, 4 k-points, spin-polarised): from 73 min (7 steps) to 2.8 h (9 steps) on 32 vCPUs (Intel Xeon), summing to 7.7 h.", "Our DFT code, PBEsol+U search for the lowest filling of the orbitals, 2 runs (56 atoms, 3 k-points, spin-polarised, light settings): 10 to 14 min each on 4 vCPUs (Intel Xeon).", "Our DFT code, r²SCAN single point with band energies, 2 runs (56 atoms, 72 k-points, spin-polarised): 3.8 min (bands at 46 k-points) and 4.7 min (bands at 10 k-points) on 16 vCPUs.", "Our DFT code, HSEsol single point with band energies, 2 runs (56 atoms, 4 k-points, spin-polarised): 25 min (bands at 3 k-points) and 27 min (bands at 4 k-points) on 32 vCPUs (AMD EPYC).", "Together these used 560 vCPU-hours."]}}